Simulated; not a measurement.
{"formula": "Ti3VSb2(PO4)6", "space_group": "R3", "property": "refractive index and optical absorption", "method": {"name": "r²SCAN+U by independent particles, moved to HSE06's gap, without excitons, local fields, phonons or spin–orbit coupling", "program": "dft", "known_error": "We have no test on magnets, and in our tests on 54 other crystals with direct gaps over 1.2 eV, it missed the refractive index measured below the gap by 3% on average."}, "notes": ["HSE06 can hold up moments and open a false gap in a compound that is really a metal, as many with one d electron or a mixed valence are.", "The onsets share the error of HSE06's gap. In our tests on seven magnetic oxides of Ti or V, HSE06's gap was 0.9 to 2.2 eV wider than the measured one.", "Coordinates of k are in the reciprocal axes of the conventional cell.", "The remaining notes are on the crystal's structure and ground state.", "In our tests on oxides, the gap in r²SCAN with a U missed measured ones by 0.5 eV on average, and was about as often too wide as too narrow.", "r²SCAN+U can choose the wrong magnetic order, or give one to a crystal that really has none."], "caution": "Some of these results are doubtful; see the notes after them.", "structure": {"cell": {"a": 8.669, "c": 22.238}, "sites": [["Ti", "3a", 0, 0, 0], ["Ti", "3a", 0, 0, 0.2015], ["Ti", "3a", 0, 0, 0.5045], ["V", "3a", 0, 0, 0.7039], ["Sb", "3a", 0, 0, 0.3686], ["Sb", "3a", 0, 0, 0.8612], ["P", "9b", 0.0015, 0.7122, 0.0976], ["P", "9b", 0.0373, 0.3683, 0.2639], ["O", "9b", 0.019, 0.2097, 0.5404], ["O", "9b", 0.0208, 0.8088, 0.0387], ["O", "9b", 0.019, 0.8241, 0.1526], ["O", "9b", 0.0305, 0.8321, 0.7684], ["O", "9b", 0.1366, 0.442, 0.3215], ["O", "9b", 0.1589, 0.4864, 0.9219], ["O", "9b", 0.1703, 0.6839, 0.0987], ["O", "9b", 0.1756, 0.4837, 0.5983]], "relaxed_in": "r²SCAN+U (U = 1.4 eV on Ti and 1 eV on V)", "starting_structure": "a calculated one from the Alexandria database"}, "values": {"refractive_index_at_long_wavelengths": 2.02, "electronic_permittivity": 4.1, "refractive_index_at_589_nm": 1.69, "refractive_index_at_589_nm_by_polarisation": {"across c": 1.75, "along c": 1.55}, "birefringence_at_long_wavelengths": 0.124, "birefringence_at_589_nm": 0.2, "abbe_number": null, "onset_of_direct_absorption_at_1_per_μm_eV": 0.98, "onset_above_band_gap_eV": 0.01, "onset_of_direct_absorption_at_10_per_μm_eV": 1.01, "direct_absorption_at_589_nm_per_μm": 0, "efficiency_of_an_ideal_solar_cell_0.5_μm_thick_by_direct_absorption_percent": 17.3}, "ground_state": {"method": "r²SCAN+U", "program": "dft", "energy_above_hull_meV_per_atom": 83, "magnetic_order": "ferrimagnetic", "kind_of_order_is_decided_in_this_method": false}, "notes_on_the_results": {"notes": ["Every transition is moved up by 0.64 eV, which makes the least direct gap 0.98 eV, as in HSE06. That is also its band gap, to within 0.02 eV.", "The transition across r²SCAN+U's least direct gap, at the zone-boundary point k = (0.5, 0, 0.5), is weak: its Kane energy 2|p|²/m is 0.02 eV, as a mean over polarisations (0.02 across c and 0.00 along c). No transition at that point up to 3.0 eV higher has a mean Kane energy of 1 eV. But absorption is strong just above that gap, so the transition across the least direct gap doesn't describe the edge.", "Up to 8 eV, the mean ε₂, smoothed by 0.1 eV, has peaks of 1.4 at 1.8 eV, 2.8 at 4.8 eV, 2.2 at 5.9 eV and 2.8 at 6.7 eV.", "The mean index rises by 0.1029 from 656 to 486 nm, for an Abbe number of 6.7, which doesn't count, since the crystal absorbs at or near those wavelengths.", "Sunlight (AM1.5G) offers 49.9 mA/cm² above the band gap of 0.97 eV, of which a film 500 nm thick on a mirror, with no reflection at its front, absorbs 28.2. With only the radiative loss of a perfect absorber with that gap, a film's efficiency would be 17.3%. That is as uncertain as the absorption near the edge.", "The shift exceeds the gap that it corrects, so the strength of the absorption near the edge is uncertain. Where that absorption is strong, the index is uncertain too, even at long wavelengths. In a magnet one shift for all transitions is crude, and those within an ion's own shell, which colour many such crystals, are missing. Its magnetic order, with its orbitals, has less symmetry than the given structure, and so adds to any difference between polarisations. Domains, or warmth, would average that part out. If p, d or f levels of Sb form a band edge, spin–orbit coupling mixes them, which can brighten a weak or forbidden transition, though not one that parity forbids.", "The remaining notes are on the crystal's structure and ground state.", "The magnetic order is undecided, since the lowest states are too close to rank with confidence."]}, "run_times": {"this_property": ["HSE06 single point with band energies, 2 runs (36 atoms, 3×3×3 k-mesh, bands at 8 k-points, spin-polarised): 3.4 to 3.8 min each on 32 vCPUs (AMD EPYC).", "PBEsol+U single point, 2 runs (36 atoms, 8 k-points, spin-polarised): 28 to 43 s each on 4 vCPUs (AMD EPYC).", "PBEsol+U search for the lowest filling of the orbitals (36 atoms, 8 k-points, spin-polarised, light settings): 3.2 min on 4 vCPUs (AMD EPYC).", "r²SCAN+U single point with independent-particle optics (36 atoms, 90 k-points, 45-point k-mesh for the optics, 252 bands, k·p interpolation between the k-points, spin-polarised): 3.4 min on 16 vCPUs (AMD EPYC).", "r²SCAN+U single point with independent-particle optics (36 atoms, 90 k-points, 1 k-point for the optics, 61 empty bands, spin-polarised): 6.0 min on 16 vCPUs (AMD EPYC).", "Together these used 6.6 vCPU-hours."]}}